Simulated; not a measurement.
{"formula": "TlBaVF6", "space_group": "P3m1", "property": "Bader charges", "method": {"name": "r²SCAN+U (U = 1 eV on V), with Bader's analysis of the density", "program": "our DFT code", "known_error": "In our tests on over 100 crystals, our DFT code's and VASP's mean charges of an element differed by 0.01 e in the median, and by about 0.3 e at most, in perchlorates, where our DFT code's match a calculation with all the electrons."}, "notes": ["A Bader charge is not an oxidation state: in a salt it's usually smaller, and in an alloy it also counts how the atoms share the space.", "Our own script averages the atoms' charges, and gives any maximum of the density on a bond between two like atoms of a non-metal or metalloid to those atoms.", "The values leave out spin–orbit coupling.", "The remaining notes are on the crystal's structure and ground state.", "In our tests on five chlorides and bromides, the gap in r²SCAN with a U was up to 1.5 eV too narrow. We have tested no fluoride, whose gap may be several eV too narrow.", "r²SCAN+U can choose the wrong magnetic order, or give one to a crystal that really has none."], "caution": "The crystal's structure or ground state is in some doubt; see the notes after the results.", "values": {"mean_charges_e": {"Tl": 0.89, "Ba": 1.76, "V": 2.1, "F": -0.79}, "mean_basin_volumes_Å3": {"Tl": 24.1, "Ba": 23.1, "V": 7.7, "F": 13.3}}, "structure": {"cell": {"a": 5.815, "c": 4.604}, "sites": [["Tl", "1a", 0, 0, 0], ["Ba", "1b", "1/3", "2/3", 0.4405], ["V", "1c", "2/3", "1/3", 0.7432], ["F", "3d", 0.4988, 0.5012, 0.9566], ["F", "3d", 0.8249, 0.1751, 0.5027]], "relaxed_in": "r²SCAN+U (U = 1 eV on V)", "starting_structure": "a calculated one from the Alexandria database"}, "ground_state": {"method": "r²SCAN+U", "program": "our DFT code", "energy_above_hull_meV_per_atom": 0, "magnetic_order": "ferromagnetic", "kind_of_order_is_decided_in_this_method": false}, "notes_on_the_results": {"notes": ["The remaining notes are on the crystal's structure and ground state.", "The magnetic order is undecided, since the lowest states are too close to rank with confidence."]}, "run_times": {"this_property": ["Our DFT code, r²SCAN+U single point with Bader charges (9 atoms, 384 k-points, spin-polarised): 56 s on 4 vCPUs (Intel Xeon)."]}}